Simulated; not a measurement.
{"formula": "SrRhPdSnSb", "space_group": "P4/nmm", "property": "Mössbauer parameters", "of": {"nucleus": "119Sn"}, "method": {"name": "r²SCAN", "program": "dft", "known_error": "In our tests its isomer shifts missed 27 measured ones by 0.12 mm/s on average, and its splittings were typically a quarter off, and too large for tin(II)."}, "notes": ["The parameters are for atoms at rest. Velocities are for the γ ray of 23.87 keV. The splitting has the sign of eQVzz, for the excited level's tabulated quadrupole moment Q of −132 mb (Stone, IAEA, INDC(NDS)-0833, 2021).", "The hyperfine field rests on the calculated magnetic order, leaves out its orbital and dipolar parts, and isn't given as a value. At Sb in Pd₂MnSb it was 15% too large (Phys. Rev. C 13, OSTI 7362589).", "The isomer shift is against CaSnO₃ or SnO₂, from the density at the nucleus by a straight line that is fitted to the measured shifts of 27 sites. How well it ranks similar crystals hasn't been tested.", "Spin–orbit coupling is left out, which can move the gradients at and beside Sn and Sb. In our tests it moved some heavy elements' by next to nothing, and Bi's in Bi₂Se₃ by over half.", "The gradients are those of the magnetic state, whose order, uneven filling of the orbitals or slight distortion can give a site a gradient or an asymmetry that the structure's symmetry forbids.", "The remaining notes are on the crystal's structure and ground state.", "The magnetic orders were compared without spin–orbit coupling, which is strong on Rh, and can change which is lowest."], "caution": "The crystal's structure or ground state is in some doubt; see the notes after the results.", "values": {"sites": {"Sn": {"isomer_shift_mm_per_s": 1.84, "quadrupole_splitting_mm_per_s": 1.23, "Vzz_1e21_V_per_m2": -14.8, "asymmetry": 0, "Vzz_axis": "along c", "contact_hyperfine_field_T": null}}}, "structure": {"origin_choice": 2, "cell": {"a": 4.483, "c": 11.189}, "sites": [["Sr", "2c", 0.25, 0.25, 0.2449], ["Rh", "2a", 0.75, 0.25, 0], ["Pd", "2c", 0.25, 0.25, 0.6386], ["Sn", "2b", 0.75, 0.25, 0.5], ["Sb", "2c", 0.25, 0.25, 0.8767]], "relaxed_in": "r²SCAN", "starting_structure": "a calculated one from the Open Quantum Materials Database"}, "ground_state": {"method": "r²SCAN", "program": "dft", "energy_above_hull_meV_per_atom": 8, "magnetic_order": "antiferromagnetic", "kind_of_order_is_decided_in_this_method": false}, "notes_on_the_results": {"notes": ["At Sn the calculation gives a contact hyperfine field of zero.", "By Löwdin's projections, Sn's valence shell holds 1.35 s and 2.75 p electrons, of which the p orbital along the axis of Vzz holds 1.08 electrons, and the two across it 0.84 each on average. These counts move charge from anions to cations, so they compare only between sites with like neighbours, and to about 0.03 electron. In our tests such counts followed large changes of a gradient, but not always those of about 10%. In a few test crystals an s electron was worth about +3.6 mm/s of shift, and a p electron −0.4.", "The remaining notes are on the crystal's structure and ground state.", "The magnetic order is undecided, since the lowest states are too close to rank with confidence. DFT often gives a metal weak moments that the real one lacks, so this one's may not be real."]}, "run_times": {"this_property": ["r²SCAN single point with electric field gradients, 2 runs (20 atoms, spin-polarised): 46 s (256 k-points) and 61 s (392 k-points) on 16 vCPUs (AMD EPYC).", "r²SCAN single point (20 atoms, 256 k-points, spin-polarised): 57 s on 16 vCPUs (AMD EPYC).", "Together these used 44 vCPU-minutes."]}}